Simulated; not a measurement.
{"material": "amorphous Si₇₁Al₂₃Y₆ oxide", "family": "silicate glasses and oxynitrides", "design": {"base": "Si", "second": "Al", "second_percent": 23, "third": "Y", "third_percent": 6, "fourth": null, "fourth_percent": 0, "nitrogen": 0}, "nominal_atomic_percent": {"Al": 8.06, "O": 64.97, "Si": 24.87, "Y": 2.1}, "method": "The learned potential PET-MAD-S 1.6 cooled 6 melts of about 100 atoms (starting temperature 4000 to 4400 K) at 87 to 96 K/ps, with its pressure corrected to DFT's, to 45% of their starting temperature, and then to 300 K in a few ps. r²SCAN+rVV10 then relaxed each glass's atoms and volume at 0 K. Springs kept the hot anions from pairing. So fast a quench leaves more disorder than a real glass has, and the composition may really crystallise or unmix. VASP then calculated the cells in r²SCAN+rVV10 at one k-point, without spin. A cell counts as relaxed if no force is over 0.15 eV/Å. A learned potential proposes how the ions follow a strain or a field, and directions in which it slides are pinned. That can leave one cell's modulus a fifth too high. The moduli are Voigt's averages, an upper bound. Neighbours are counted within 1.32 times the cation's usual distance to its three nearest anions, and their means are over the cations. The mean bond length averages each kind of bond's median. The formation energy is from the elements' crystals and molecules, whose runs had their own cutoff and k-meshes, with no correction. The electrons' responses are plain r²SCAN's. The spectrum is of independent electrons on a finer mesh, with the empty bands raised by HSE06's shift. Tauc's line is fitted where α is 30,000 to 200,000 per cm, and no gap is given where it ends well below the cells' lowest transitions. The index is at 633 nm, from ε∞ in a finite field, with that spectrum's dispersion.", "check_against_measurements": {"summary": "Against measurements on dense films and bulk glasses of oxides and oxynitrides, this method's mean error, and its root-mean-square error in a change, were: density 1% low and 5% (45 cases); Young's modulus 18% low and 21% (29 cases); index 1% high and 3% (34 cases); dielectric constant κ 3% low and 37% (76 cases); Tauc gap 13% low and 23% (31 cases, and 1 with no value). Over amorphous materials of all sorts, they were 1% high and 2% for 50 bond lengths, and 1% high and 13% for 53 coordination numbers. No formation energy or thermal conductivity was compared.", "properties": {"density": {"bar": "met", "least_change_taken_as_resolved": "12%"}, "Young's modulus": {"bar": "missed, with an error in a change of 21% (23% among films), against a bar of 11% and 64% for predicting no change", "least_change_taken_as_resolved": "26%"}, "refractive index": {"bar": "missed, with an error in a change of 4.1% among films, against a bar of 3.5% and 19% for predicting no change", "least_change_taken_as_resolved": "7%"}, "dielectric constant κ": {"bar": "missed, with an error in a change of 37% (45% among films), against a bar of 15% and 90% for predicting no change", "least_change_taken_as_resolved": "57%"}, "Tauc gap": {"bar": "missed, with an error in a change of 23%, against a bar of 9% and 39% for predicting no change", "least_change_taken_as_resolved": "26%"}, "mean bond length": {"bar": "missed, with an error in a change of 2.7% among films, against a bar of 2% and 22% for predicting no change", "least_change_taken_as_resolved": "4%"}, "mean coordination number": {"bar": "missed, with an error in a change of 13% (15% among films), against a bar of 10% and 69% for predicting no change", "least_change_taken_as_resolved": "17%"}}}, "density_g_per_cm3": {"mean": 2.499, "standard_error": 0.026, "cells": 6}, "youngs_modulus_gpa": {"mean": 73.141, "standard_error": 2.938, "cells": 6}, "refractive_index": {"mean": 1.515, "standard_error": 0.003, "cells": 4}, "static_dielectric_constant": {"mean": 5.035, "standard_error": 0.154, "cells": 4}, "tauc_gap_ev": {"mean": 6.56, "standard_error": 0.144, "cells": 4}, "mean_coordination": {"mean": 4.163, "standard_error": 0.018, "cells": 6}, "mean_bond_length_angstrom": {"mean": 1.716, "standard_error": 0.004, "cells": 6}, "formation_energy_ev_per_atom": {"mean": -3.046, "standard_error": 0.006, "cells": 6}, "reuss_lower_bound_on_youngs_modulus_gpa": 64.631, "neighbours": {"Al": {"O": {"number": 4.188, "median_distance_angstrom": 1.767}}, "O": {"Al": {"number": 0.518, "median_distance_angstrom": 1.767}, "Si": {"number": 1.536, "median_distance_angstrom": 1.619}, "Y": {"number": 0.188, "median_distance_angstrom": 2.371}}, "Si": {"O": {"number": 4.0, "median_distance_angstrom": 1.619}}, "Y": {"O": {"number": 6.083, "median_distance_angstrom": 2.371}}}, "spectrum": {"note": "Near and below the gap it includes the defect states that so fast a quench leaves.", "photon_energy_ev": [5.6, 6.1, 6.6, 7.1, 7.6, 8.1, 8.6, 9.1, 9.6], "epsilon_2": [0.0, 0.005, 0.012, 0.058, 0.163, 0.34, 0.522, 0.757, 0.954]}, "notes_on_the_results": {"remarks": ["HSE06's highest filled and lowest empty levels at Γ, which may be a defect's, lie 6.13, 5.80, 6.33, 5.86 eV apart in the cells. It puts the six levels on each side of the gap 1.20 eV further apart, on average, than r²SCAN does.", "Tauc's line is fitted to the cells' mean r²SCAN spectrum of independent electrons, raised by that much, where α is 30,000 to 200,000 cm⁻¹. α first reaches 10,000 cm⁻¹ at 7.00 eV and 100,000 cm⁻¹ at 8.40 eV.", "The cells' own indices are 1.513, 1.516, 1.506, 1.523, and those cells' mean density is 2.467 g/cm³."]}, "run_times": ["melt and quench on the learned potential PET-MAD-S 1.6 (with VASP's single points, to correct its pressure), 6 runs (97 to 100 atoms): 3,152 to 6,128 s each on 4 vCPUs (AMD EPYC, Intel Xeon).", "r²SCAN+rVV10 relaxation in VASP, 6 runs (97 to 100 atoms): 342 to 1,013 s each on 16 vCPUs (AMD EPYC, Intel Xeon).", "r²SCAN response to a field in VASP, 4 runs (100 atoms): 1,465 to 2,550 s each on 16 vCPUs (AMD EPYC).", "r²SCAN+rVV10 force constants in VASP, 4 runs (100 atoms): 510 to 709 s each on 16 vCPUs (AMD EPYC, Intel Xeon).", "r²SCAN+rVV10 elastic constants in VASP, 6 runs (97 to 100 atoms): 761 to 1,887 s each on 16 vCPUs (AMD EPYC, Intel Xeon).", "HSE06 levels in VASP, 4 runs (100 atoms): 156 to 338 s each on 16 vCPUs (AMD EPYC).", "r²SCAN optical spectrum in VASP, 4 runs (100 atoms): 580 to 1,142 s each on 16 vCPUs (AMD EPYC).", "r²SCAN response to a field in VASP (again, by damped steps, as the Born charges had missed their sum rule) (100 atoms): 2,152 s on 16 vCPUs (AMD EPYC)."]}